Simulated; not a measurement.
{"formula": "Rb2Pd3S4", "space_group": "Fmmm", "property": "band gap", "method": {"name": "HSE06, without phonons or spin–orbit coupling, but for the values that name the coupling", "program": "dft", "known_error": "In our tests on nine compounds of Pd, Pt or Ir without moments, none an oxide, fluoride or chloride, HSE06 missed the measured gap by 0.3 eV on average, either way."}, "notes": ["HSE06's band edges were sought on its k-mesh, at points where the ground state's bands lie at or near their edges, and where its own levels pointed to a narrower gap. So a place that symmetry doesn't fix is usually taken from those bands, and is only rough.", "Coordinates of k are in the reciprocal axes of the conventional cell."], "structure": {"cell": {"a": 6.27, "b": 10.602, "c": 13.542}, "sites": [["Rb", "8i", 0, 0, 0.3412], ["Pd", "4a", 0, 0, 0], ["Pd", "8e", 0.25, 0.25, 0], ["S", "16m", 0, 0.168, 0.1135]], "relaxed_in": "r²SCAN", "starting_structure": "a calculated one from the Materials Project"}, "values": {"band_gap_eV": 2.2, "gap_type": "indirect", "valence_top_at": "zone-boundary point k = (0, 1, 1)", "conduction_bottom_at": "near k = (0.42, 0.03, 1)", "least_direct_gap_eV": 2.33, "least_direct_gap_at": "near k = (0, 0.71, 1)", "band_gap_with_spin_orbit_eV": 2.2}, "ground_state": {"method": "r²SCAN", "program": "dft", "energy_above_hull_meV_per_atom": 0, "band_gap_eV": 1.35, "magnetic_order": "none"}, "notes_on_the_results": {"notes": ["Spin–orbit coupling doesn't change the gap in r²SCAN on this structure, and so is taken not to change HSE06's."]}, "run_times": {"this_property": ["HSE06 single point with band energies (9 atoms, 84 k-points, bands at 7 k-points): 27 s on 16 vCPUs (AMD EPYC).", "r²SCAN+SOC single point with band energies (9 atoms, 45 k-points, with a search for the band edges over many further k-points): 10 s on 16 vCPUs (AMD EPYC).", "Together these used 9.9 vCPU-minutes.", "Of these, the runs added for a study of the band edges with spin–orbit coupling (methods run: r²SCAN+SOC) used 2.7 vCPU-minutes.", "A calculation may also rest on runs that weren't added for it."]}}